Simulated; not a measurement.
{"formula": "RbCr4TiSe8", "space_group": "C2/m", "property": "magnetic ground state among collinear orders", "method": {"name": "r²SCAN", "program": "dft", "known_error": "On metals of V to Ni other than oxides and halides in our tests, it told rightly whether a magnet has a net moment or is an antiferromagnet in 82 of 96, made strong magnets' net moments 14% too large on average, and gave moments to 13 of 22 that have no magnetic order. Its competing phases and elements may have used any of our builds. Put on one zero, their energies agreed within 0.13 meV per atom in nine of ten, but about one magnetic run in fifty ended in another state."}, "notes": ["The moments are spins alone, and a site's is that within a sphere whose radius is about 0.4 of its atom's shortest bond.", "A label such as Cr1 counts that element's sites, in the structure's order.", "The polarisation is averaged over about 0.1 eV.", "r²SCAN can give a metal moments that are too large, or that the real one lacks, and can choose the wrong order."], "caution": "Some of these results are doubtful; see the notes after them.", "values": {"magnetic_order": "ferromagnetic", "kind_of_order_is_decided_in_this_method": true, "net_moment_μB_per_formula_unit": 13.0, "magnetisation_T": 0.49, "site_moments_μB": {"Cr1": 2.95, "Cr2": 3.01, "Ti": 0.68, "Se1": -0.06, "Se2": -0.11, "Se3": -0.15, "Se4": -0.09}, "spin_polarisation_at_fermi_level_percent": 100, "whole_band_gap_of_the_insulating_spin_eV": 1.16, "list_of_orders": [{"order": "parallel spins", "energy_meV_per_magnetic_atom": 0}, {"order": "spins opposed in none of the Cr1–Cr2 pairs at 3.18 Å, half of the Cr1–Ti pairs at 3.56 Å, none of the Cr2–Cr2 pairs at 3.58 Å, none of the Cr1–Cr1 pairs at 3.85 Å, half of the Cr2–Ti pairs at 4.73 Å and none of the Cr1–Cr2 pairs at 4.87 Å", "energy_meV_per_magnetic_atom": 10.9}, {"order": "spins opposed in none of the Cr1–Cr2 pairs at 3.18 Å, none of the Cr1–Ti pairs at 3.56 Å, none of the Cr2–Cr2 pairs at 3.58 Å, all of the Cr1–Cr1 pairs at 3.85 Å, none of the Cr2–Ti pairs at 4.73 Å and none of the Cr1–Cr2 pairs at 4.87 Å", "energy_meV_per_magnetic_atom": 12.7}, {"order": "spins opposed in all of the Cr1–Cr2 pairs at 3.18 Å, all of the Cr1–Ti pairs at 3.56 Å, none of the Cr2–Cr2 pairs at 3.58 Å, all of the Cr1–Cr1 pairs at 3.85 Å, none of the Cr2–Ti pairs at 4.73 Å and all of the Cr1–Cr2 pairs at 4.87 Å", "energy_meV_per_magnetic_atom": 14.9}]}, "structure": {"cell": {"a": 18.884, "b": 3.684, "c": 9.205, "beta": 103.77}, "sites": [["Rb", "2a", 0, 0, 0], ["Cr", "4i", 0.1586, 0, 0.4807], ["Cr", "4i", 0.2058, 0, 0.8367], ["Ti", "2d", 0, 0.5, 0.5], ["Se", "4i", 0.0763, 0, 0.6624], ["Se", "4i", 0.2621, 0, 0.3459], ["Se", "4i", 0.3297, 0, 0.0104], ["Se", "4i", 0.411, 0, 0.6734]], "relaxed_in": "r²SCAN", "starting_structure": "a calculated one, made by putting other elements into a structure from the Materials Project or the Crystallography Open Database and relaxing it with the learned potential PET-OMat"}, "ground_state": {"method": "r²SCAN", "program": "dft", "energy_above_hull_meV_per_atom": 14}, "notes_on_the_results": {"notes": ["By their coarse meshes of k-points, the list's energies can be several meV off.", "This is the lowest state found from 38 collinear starts. The list's distances and energies, per Cr or Ti atom, are from rougher runs with fewer k-points, on the structure relaxed from parallel spins. With the two compared states relaxed and with the full k-points, the best other state lies 8.9 meV per Cr or Ti atom higher. The list leaves out further states, from +16.1 up.", "It is a half-metal, with its gap in the minority spin.", "The ground state's bands, in r²SCAN, touch or overlap only slightly, and that functional can close a real gap."]}}